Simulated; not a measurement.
{"formula": "MgInVO4", "space_group": "P4_1", "property": "magnetic ground state among collinear orders", "method": {"name": "r²SCAN+U (U = 1 eV on V)", "program": "dft", "known_error": "On oxides and halides with a U in our tests, it told rightly whether a magnet has a net moment or is an antiferromagnet in 158 of 184, missed measured ordered moments by 0.3 μB on average, and gave an order to 10 of 11 that really have none. Its competing phases and elements may have used any of our builds. Put on one zero, their energies agreed within 0.13 meV per atom in nine of ten, but about one magnetic run in fifty ended in another state."}, "notes": ["The moments are spins alone, and a site's is that within a sphere whose radius is about 0.4 of its atom's shortest bond.", "In our tests on oxides, the gap in r²SCAN with a U missed measured ones by 0.5 eV on average, and was about as often too wide as too narrow.", "With a U, an order of the d orbitals can distort a crystal far more than it really does."], "caution": "Some of these results are doubtful; see the notes after them.", "structure": {"cell": {"a": 6.179, "c": 8.61}, "sites": [["Mg", "4a", 0.2487, 0.2499, 0], ["In", "4a", 0.0009, 0.7399, 0.1243], ["V", "4a", 0.2633, 0.5005, 0.376], ["O", "4a", 0.0239, 0.2597, 0.3744], ["O", "4a", 0.0282, 0.7338, 0.3764], ["O", "4a", 0.2571, 0.495, 0.609], ["O", "4a", 0.269, 0.5091, 0.1405]], "relaxed_in": "r²SCAN+U (U = 1 eV on V)", "starting_structure": "a calculated one from the Open Quantum Materials Database"}, "values": {"magnetic_order": "ferromagnetic", "kind_of_order_is_decided_in_this_method": false, "net_moment_μB_per_formula_unit": 2.0, "magnetisation_T": 0.28, "site_moments_μB": {"V": 1.55}, "list_of_orders": [{"order": "spins opposed in none of the V–V pairs at 2.99 Å and all at 5.39 Å", "energy_meV_per_magnetic_atom": 0.0}, {"order": "parallel spins", "energy_meV_per_magnetic_atom": 0}, {"order": "spins opposed in none of the V–V pairs at 2.99 Å and half at 5.39 Å", "energy_meV_per_magnetic_atom": 0.0}, {"order": "spins opposed in 1/4 of the V–V pairs at 2.99 Å and half at 5.39 Å", "energy_meV_per_magnetic_atom": 2.1}, {"order": "spins opposed in all of the V–V pairs at 2.99 Å and 2/3 at 5.39 Å", "energy_meV_per_magnetic_atom": 9.2}]}, "ground_state": {"method": "r²SCAN+U", "program": "dft", "energy_above_hull_meV_per_atom": 47}, "notes_on_the_results": {"notes": ["By their coarse meshes of k-points, the list's energies can be several meV off.", "The crystal's structure is within 0.1 Å of space group P4_122.", "The crystal's relaxation began in space group P4_122 with 28 atoms in the primitive cell, and didn't keep that symmetry.", "The magnetic order is undecided, since the lowest states are too close to rank with confidence. One of them has opposed spins and no net moment, and the values are for another.", "This is the lowest state found from 11 collinear starts. The list's distances and energies, per V, are from rougher runs with fewer k-points, on the structure relaxed from parallel spins. With the full k-points, and relaxed only where that promised a gain, the best other state lies within 0.1 meV per V of it. The gap depends on the order: in r²SCAN+U and on the same k-points, another state, with opposed spins and no net moment, has a gap that is 0.11 eV wider. The list leaves out further states, from +4.1 up.", "The electrons with a U may settle in several states, and this is the lowest that a search found in this cell. The orbitals with a U have less symmetry than the starting structure, and the atoms were free to follow. A run that starts from free atoms' orbitals, with high parallel spins, ends instead in another insulating state. That lies 2 meV per atom above the lowest state that a search of the orbitals finds, with both on a starting guess that a learned potential had relaxed and DFT hadn't."]}}